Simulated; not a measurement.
{"material": "amorphous C₆₄Si₁₉B₁₇ at 2.982 g/cm³", "family": "covalent amorphous films", "design": {"base": "C", "second": "B", "second_percent": 17, "third": "Si", "third_percent": 19, "fourth": null, "fourth_percent": 0, "packing": 105}, "nominal_atomic_percent": {"B": 17.0, "C": 64.0, "Si": 19.0}, "method": "One cell of this glass, which learned potentials quenched from the melt and DFT then relaxed. One cell's values scatter about the glass's. Springs hindered gas molecules from forming while it was hot, and where there is Si they also hinder any O from bonding to C or H. The density is an input. So fast a quench leaves far more dangling bonds than a real film has, and the composition may really crystallise or unmix. VASP then calculated the cells in r²SCAN+rVV10 at one k-point, without spin. A cell counts as relaxed if no force is over 0.15 eV/Å. A learned potential proposes how the ions follow a strain or a field, and directions in which it slides are pinned. That can leave one cell's modulus a fifth too high. The moduli are Voigt's averages, an upper bound. Neighbours are counted within 0.4 Å of the sum of their covalent radii but not across four-membered rings, and their means are over the atoms other than hydrogen. The mean bond length averages each kind of bond's median, and leaves out bonds to hydrogen. The formation energy is from the elements' crystals and molecules, whose runs had their own cutoff and k-meshes, with no correction. The electrons' responses are plain r²SCAN's. The spectrum is of independent electrons on a finer mesh, with the empty bands raised by HSE06's shift. The index is at 633 nm, from ε∞ in a finite field, with that spectrum's dispersion. A defect's absorption can pull a cell's index below √ε∞.", "check_against_measurements": {"summary": "Against measurements on deposited films, at their measured densities, this method's mean error, and its root-mean-square error in a change, were: Young's modulus 15% high and 31% (9 cases, and 4 with no value); index 31% high and 76% (10 cases, and 7 with no value); dielectric constant κ 4% low and 23% (13 cases, and 1 with no value). Over amorphous materials of all sorts, they were 1% high and 2% for 50 bond lengths, and 1% high and 13% for 53 coordination numbers. The index did no better than predicting no change. No formation energy or thermal conductivity was compared.", "properties": {"Young's modulus": {"bar": "missed, with an error in a change of 31%, against a bar of 22% and 143% for predicting no change", "least_change_taken_as_resolved": "37%"}, "dielectric constant κ": {"bar": "missed, with an error in a change of 23%, against a bar of 15% and 40% for predicting no change", "least_change_taken_as_resolved": "27%"}, "mean bond length": {"bar": "missed, with an error in a change of 2.7% among films, against a bar of 2% and 22% for predicting no change", "least_change_taken_as_resolved": "4%"}, "mean coordination number": {"bar": "missed, with an error in a change of 13% (15% among films), against a bar of 10% and 69% for predicting no change", "least_change_taken_as_resolved": "17%"}}, "failed": {"refractive index": "an error in a change of 76%, against a bar of 3.5% and 18% for predicting no change"}}, "atoms_in_the_cell": {"B": 16, "C": 63, "Si": 19}, "density_g_per_cm3": 2.982, "mean_coordination": 3.816, "mean_bond_length_angstrom": 1.692, "formation_energy_ev_per_atom": 0.458, "pressure_gpa": 9.089, "electronic_dielectric_constant": 10.39, "hse06_gap_between_levels_at_gamma_ev": 1.126, "failures": ["It gave no elastic constants. The learned potential, which proposes the ions' moves, kept sliding into other minima."], "structure_from_the_learned_potential": {"cubic_cell_side_angstrom": 9.34, "positions_angstrom": {"B": [[3.089, 9.145, 7.989], [1.134, 7.821, 6.407], [9.117, 0.544, 2.627], [5.962, 8.51, 6.656], [1.387, 4.594, 1.31], [6.893, 0.775, 4.106], [2.916, 3.278, 8.682], [4.357, 8.155, 2.595], [6.215, 1.321, 8.501], [7.846, 0.189, 1.097], [7.243, 2.411, 2.469], [3.194, 2.135, 5.038], [0.951, 2.556, 3.371], [1.082, 3.488, 8.188], [2.114, 5.755, 8.611], [9.084, 2.479, 0.877]], "C": [[6.593, 6.883, 2.362], [8.158, 1.208, 4.942], [6.088, 1.838, 3.276], [9.205, 5.966, 2.834], [4.003, 3.482, 4.788], [8.432, 6.678, 0.675], [7.155, 3.655, 5.436], [0.965, 1.004, 3.576], [5.918, 4.53, 2.917], [2.236, 5.655, 3.567], [0.116, 8.114, 7.566], [4.603, 4.132, 2.081], [5.578, 2.536, 0.034], [5.047, 6.811, 2.395], [5.135, 7.682, 7.796], [4.365, 5.975, 5.4], [3.204, 6.725, 9.198], [5.726, 6.365, 4.866], [7.921, 1.208, 6.492], [7.142, 6.398, 1.059], [0.17, 3.778, 1.627], [4.174, 9.052, 1.356], [0.361, 0.544, 4.924], [5.585, 0.83, 6.921], [7.25, 3.979, 2.281], [3.629, 1.092, 1.781], [6.654, 1.807, 6.984], [6.17, 5.629, 0.299], [5.833, 5.981, 3.332], [1.313, 7.362, 1.975], [2.119, 2.19, 6.113], [8.676, 4.412, 2.734], [4.185, 8.349, 5.157], [8.373, 8.535, 2.264], [9.337, 3.568, 4.112], [9.005, 2.299, 6.461], [5.712, 7.947, 5.078], [1.841, 4.413, 9.204], [8.26, 1.524, 1.745], [2.097, 0.232, 9.066], [1.705, 3.126, 2.133], [0.896, 1.358, 6.228], [2.14, 5.823, 7.127], [2.378, 4.61, 6.33], [2.171, 3.294, 7.078], [6.654, 3.315, 6.847], [3.645, 7.081, 5.69], [9.133, 7.261, 1.856], [7.829, 5.49, 7.427], [3.864, 4.611, 5.806], [0.69, 8.245, 4.955], [8.975, 3.117, 7.708], [2.608, 7.116, 6.698], [7.178, 8.049, 2.998], [7.124, 0.079, 9.102], [7.724, 3.973, 7.88], [4.456, 3.189, 8.631], [0.109, 2.154, 8.764], [3.511, 8.57, 3.812], [1.345, 5.841, 2.337], [3.613, 7.619, 7.978], [6.58, 8.616, 4.09], [8.448, 2.825, 5.109]], "Si": [[5.408, 8.829, 9.228], [0.699, 0.547, 7.98], [5.009, 4.155, 7.219], [9.152, 6.472, 8.33], [8.984, 6.694, 4.594], [7.786, 8.871, 7.392], [1.126, 4.92, 4.905], [4.965, 2.3, 1.781], [5.756, 3.298, 4.283], [3.178, 4.147, 3.21], [2.376, 1.868, 0.703], [6.885, 3.936, 0.304], [1.996, 7.57, 3.712], [4.482, 5.711, 0.983], [6.043, 6.064, 7.915], [2.866, 0.908, 3.506], [7.36, 5.549, 5.609], [2.506, 8.121, 0.789], [3.897, 0.573, 6.314]]}}, "structure_relaxed_by_dft": {"cubic_cell_side_angstrom": 9.34, "positions_angstrom": {"B": [[3.15, 8.998, 7.917], [1.058, 7.862, 6.349], [9.111, 0.54, 2.613], [6.01, 8.493, 6.576], [1.356, 4.647, 1.34], [6.894, 0.782, 4.102], [2.951, 3.052, 8.482], [4.351, 8.188, 2.6], [6.199, 1.309, 8.521], [7.797, 0.168, 1.097], [7.241, 2.419, 2.494], [3.167, 2.18, 5.049], [0.923, 2.595, 3.331], [1.232, 3.432, 8.336], [2.168, 5.892, 8.579], [9.037, 2.501, 0.899]], "C": [[6.582, 6.901, 2.355], [8.156, 1.214, 4.936], [6.085, 1.847, 3.307], [9.186, 5.965, 2.875], [3.998, 3.498, 4.799], [8.423, 6.645, 0.71], [7.169, 3.619, 5.454], [0.933, 1.047, 3.535], [5.91, 4.556, 2.928], [2.223, 5.685, 3.622], [0.09, 8.047, 7.572], [4.61, 4.152, 2.108], [5.568, 2.525, 0.055], [5.042, 6.842, 2.397], [5.251, 7.46, 7.488], [4.382, 6.009, 5.446], [3.363, 6.742, 9.223], [5.728, 6.387, 4.867], [7.923, 1.168, 6.495], [7.14, 6.392, 1.076], [0.164, 3.766, 1.68], [4.16, 9.131, 1.429], [0.317, 0.561, 4.874], [5.561, 0.776, 6.911], [7.248, 3.986, 2.301], [3.575, 1.153, 1.816], [6.649, 1.748, 7.003], [6.18, 5.615, 0.3], [5.828, 6.008, 3.341], [1.309, 7.347, 1.97], [2.113, 2.191, 6.122], [8.662, 4.42, 2.777], [4.185, 8.372, 5.121], [8.396, 8.537, 2.247], [0.02, 3.58, 4.143], [9.024, 2.265, 6.464], [5.706, 7.969, 5.032], [1.573, 4.685, 9.185], [8.219, 1.522, 1.735], [2.141, 0.156, 9.026], [1.66, 3.144, 2.045], [0.89, 1.34, 6.218], [2.203, 5.896, 7.081], [2.425, 4.643, 6.363], [2.154, 3.336, 7.071], [6.668, 3.256, 6.854], [3.621, 7.124, 5.676], [9.127, 7.241, 1.873], [7.916, 5.416, 7.423], [3.883, 4.63, 5.821], [0.617, 8.309, 4.923], [8.945, 2.986, 7.737], [2.414, 7.118, 6.439], [7.169, 8.085, 2.967], [7.053, 0.014, 9.117], [7.769, 3.929, 7.896], [4.425, 3.157, 8.617], [0.13, 2.169, 8.792], [3.485, 8.592, 3.802], [1.323, 5.835, 2.395], [4.112, 7.748, 8.287], [6.575, 8.65, 4.051], [8.454, 2.809, 5.124]], "Si": [[5.256, 8.989, 9.266], [0.729, 0.465, 7.966], [5.038, 4.102, 7.222], [9.177, 6.411, 8.403], [8.959, 6.72, 4.608], [7.762, 8.826, 7.417], [1.099, 4.97, 4.953], [4.95, 2.322, 1.808], [5.76, 3.325, 4.286], [3.191, 4.21, 3.228], [2.364, 1.84, 0.636], [6.889, 3.916, 0.33], [1.969, 7.593, 3.719], [4.508, 5.702, 1.008], [6.146, 5.95, 7.897], [2.815, 0.935, 3.514], [7.364, 5.524, 5.61], [2.524, 8.093, 0.814], [3.859, 0.565, 6.307]]}}, "run_times": ["melt and quenches on learned NEPs in LAMMPS, and an anneal on PET-MAD-S 1.6, 6 runs (98 to 102 atoms): 2,863 to 3,834 s each on 4 vCPUs (Intel Xeon).", "r²SCAN+rVV10 relaxation in VASP, 6 runs (98 to 102 atoms): 306 to 780 s each on 16 vCPUs (AMD EPYC, Intel Xeon).", "r²SCAN response to a field in VASP, with no result, 2 runs: 50 to 2,798 s each on 16 vCPUs (AMD EPYC).", "r²SCAN+rVV10 elastic constants in VASP, 5 runs (98 to 102 atoms): 463 to 886 s each on 16 vCPUs (AMD EPYC, Intel Xeon).", "HSE06 levels in VASP, 4 runs (98 to 102 atoms): 52 to 75 s each on 16 vCPUs (AMD EPYC, Intel Xeon).", "r²SCAN optical spectrum in VASP, 4 runs (98 to 102 atoms): 160 to 261 s each on 16 vCPUs (AMD EPYC, Intel Xeon).", "r²SCAN response to a field in VASP, 2 runs (98 to 102 atoms): 540 to 1,713 s each on 16 vCPUs (AMD EPYC, Intel Xeon).", "r²SCAN+rVV10 force constants in VASP, 2 runs (98 to 102 atoms): 453 to 689 s each on 16 vCPUs (Intel Xeon).", "r²SCAN+rVV10 elastic constants in VASP, with no result: 178 s on 16 vCPUs (Intel Xeon)."]}